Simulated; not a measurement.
{"step": "cyclo[C(CH2CH3)CH2CH2CHCH]* → EtCpH* + H*", "abbreviations": {"EtCpH": "1-ethylcyclopentadiene, C7H10"}, "face": "δ-Ni₂Si(100)", "about": "Part of a network of reactions for the thermal atomic layer deposition of Ni2Si on itself. The slab was cut from the crystal at rev-vdW-DF2's lattice (a = 5.016, b = 3.715, c = 7.040 Å), and is 6.9 Å thick, with its lowest 44% of atoms held and Ni outermost. In rev-vdW-DF2 it had the lowest surface energy, by only 1 to 3%, of 57 endings of 9 low-index faces that aren't polar, each in its smallest cell, at chemical potentials midway between those of the film's equilibria with its two neighbouring solids. In rev-vdW-DF2's tests of this slab with Cl, CO and an adatom, a finer k-mesh than the energies' moved an energy of adsorption by up to 0.007 eV (0.5%), a wider cell (where the site was the same) by 0.009 eV (0.7%), and more held layers by 0.07 eV (5.0%), where the percentages are of those energies' mean size. The film is taken to be this form of the crystal, though it may grow in another, or be amorphous.", "method": "Plane-wave PAW DFT in our DFT code. rev-vdW-DF2 made the structures and vibrations, from starts that learned potentials proposed, and r²SCAN+rVV10, optB88-vdW and RPBE are single points on those structures. optB88-vdW is close kin to rev-vdW-DF2, so their agreement shows little, and RPBE has no dispersion, so it binds large fragments too weakly. A star marks what is adsorbed. Each fragment is alone in its cell on a clean face, where a film that grows is crowded and rough. Energies are electronic, with no zero-point energy unless they say so. The slab is Ni48Si24, with its lowest 32 atoms held, in a cell of 1.05 nm² by 25 Å, with a dipole correction. Its k-mesh is 2×2 shifted for structures and 3×3 for energies, which are extrapolated from a Gaussian smearing of 0.2 eV. Each energy had a search for lower electronic states. rev-vdW-DF2's also tested for a magnet, and the other methods have spin only where it found one. Wavenumbers are with the slab held still, so by the reduced mass the stretch of a bond to one of its atoms is too low, by up to about half where that atom is much the lighter. Reactants and products are each at their lowest found, and apart, from runs that aren't among those timed here. Atoms count as bonded within 1.22 times the sum of their covalent radii plus 0.1 Å, and hollows of different stacking aren't told apart.", "search": "The learned potential PET-MAD began 18 scans and 40 guesses with the bonds half made, and refined the lowest, which it also tried at 24 other places. Another learned potential climbed from 32 copies of the lowest tops. DFT tried 4 of the lowest paths, and a lower one may exist. Moves between sites and conformers are taken to be faster than the step. One calculator jumped between all these structures, which is the likely cause of any warning on its trajectory's energy.", "known_errors": ["Against 15 barriers of small molecules on Ru, Rh, Ir and NiAl, derived from measurements (three are those of functionals that match molecular beams, one of them RPBE), the mean absolute error was 0.41 eV (46% of the mean size) in rev-vdW-DF2, 0.50 (55%) in r²SCAN+rVV10, 0.35 (39%) in optB88-vdW and 0.16 (18%) in RPBE. On average rev-vdW-DF2 put the 7 from the gas 0.56 eV (77%) too low, the 5 splittings on the surface 0.29 eV (31%) too low and the 3 recombinations 0.28 eV (22%) too high. In rev-vdW-DF2, 29 differences between them of over 0.2 eV (0.87 on average) were 58% off, and 86% had the right sign. So rev-vdW-DF2 missed our pass mark (0.2 eV and 25%, with differences under 50% off and 85% right in sign). RPBE met it. Trends between faces are barely tested. No measured case had a halogen, a precursor or a large ligand, or was on Mo or a silicide.", "A random 162 steps were searched again on PET-MAD alone, about three times as hard and from another seed. In rev-vdW-DF2 its top was over 0.1 eV lower (about 14% of a typical barrier) in 24, and that much higher in 11. Only 10 of the lower ones were converged saddles that lead to the products, and those were at most 0.5 eV lower.", "As a test of the program alone, VASP made r²SCAN+rVV10 single points on the same structures for 1099 steps of smaller fragments without spin. Its barriers differed from our DFT code's by a mean 0.004 eV (0.6% of their mean size), and by at most 0.03."], "outcome": "The top is a saddle that was converged on DFT's forces, with a negative curvature along its mode. DFT relaxations from its two sides gave the structures before and after it. Those could stop at 0.05 eV/Å, so either may be a shelf and no true minimum.", "top_above_the_reactants_eV": {"rev-vdW-DF2": 0.2, "r²SCAN+rVV10": 0.17, "optB88-vdW": 0.31, "RPBE": 0.3, "range": "0.14 eV, 57% of their mean size (0.14 eV without RPBE)"}, "reaction_energy_eV": {"rev-vdW-DF2": -0.28, "r²SCAN+rVV10": -0.29, "optB88-vdW": -0.21, "RPBE": -0.18, "range": "0.11 eV, 46% of their mean size (0.08 eV without RPBE)", "signs": "agree"}, "rates": {"about": "By transition-state theory, at kT/h over the highest in free energy of the top and the two sides, with no tunnelling, diffusion or count of equivalent paths. Where two fragments meet, a constant is per site, and is to be multiplied by both coverages. The adsorbate's atoms vibrate harmonically on a rigid slab, with imaginary modes and those under 50 cm⁻¹ raised to that, which understates the entropy of what is loosely bound.", "°C": [200, 300, 400], "forward": {"rev-vdW-DF2_zero_point_change_to_the_top_eV": -0.13, "rev-vdW-DF2_prefactor_over_the_top_at_300_°C_per_s": "2.1e+12", "log10_rate_constant_per_s": {"rev-vdW-DF2": [11.5, 11.7, 11.8], "r²SCAN+rVV10": [11.9, 12.0, 12.1], "optB88-vdW": [10.3, 10.7, 11.0], "RPBE": [10.5, 10.8, 11.1], "range": [1.6, 1.3, 1.1], "range_without_RPBE": [1.6, 1.3, 1.1]}}, "backward": {"rev-vdW-DF2_zero_point_change_to_the_top_eV": -0.01, "rev-vdW-DF2_prefactor_over_the_top_at_300_°C_per_s": "4.7e+12", "log10_rate_constant_per_s": {"rev-vdW-DF2": [7.6, 8.5, 9.1], "r²SCAN+rVV10": [7.9, 8.7, 9.3], "optB88-vdW": [7.1, 8.1, 8.8], "RPBE": [7.6, 8.5, 9.1], "range": [0.8, 0.6, 0.5], "range_without_RPBE": [0.8, 0.6, 0.5]}}}, "in_rev-vdW-DF2": {"apart": {"cyclo[C(CH2CH3)CH2CH2CHCH]*": "C to 1 Ni (×2)", "EtCpH*": "C to 1 Ni (×4)", "H*": "H to 2 Ni"}, "along_the_path": {"before": {"eV_against_the_top_on_the_structures_mesh": -0.09, "parting_C13–H15_Å": 1.19, "bonded": "C to 1 Ni (×4); H to 1 Ni"}, "top": {"eV_against_the_top_on_the_structures_mesh": 0.0, "parting_C13–H15_Å": 1.49, "bonded": "C to 1 Ni (×4); H to 1 Ni"}, "after": {"eV_against_the_top_on_the_structures_mesh": -0.17, "parting_C13–H15_Å": 2.26, "bonded": "C to 1 Ni (×4); H to 2 Ni"}}, "at_the_top": {"bonds_to_the_slab_Å": {"C8–Ni(s)": [2.08], "C9–Ni(s)": [2.1], "C11–Ni(s)": [2.06], "C13–Ni(s)": [2.11], "H15–Ni(s)": [1.62]}, "own_bonds_Å": {"C1–C5": 1.53, "C5–C8": 1.51, "C8–C9": 1.42, "C9–C11": 1.48, "C11–C13": 1.45, "C8–C16": 1.53, "C13–C16": 1.53}, "bader_charge_e": -0.22, "bader_charges_e": {"C1": 0.02, "C5": 0.06, "C8": -0.1, "C9": -0.11, "C11": -0.11, "C13": -0.1, "C16": 0.04}, "work_function_eV": {"clean": 4.95, "with_it": 4.03}, "d_band_centre_of_the_bonded_atoms_when_clean_eV": -1.34, "largest_move_of_a_slab_atom_Å": 0.47, "wavenumbers_cm-1": "663i 52 93 121 131 158 211 235 253 332 372 405 439 572 584 656 742 754 805 828 873 902 939 944 957 1033 1039 1047 1092 1123 1149 1195 1235 1244 1270 1298 1315 1360 1395 1410 1416 1436 1444 1495 2863 2884 2923 2942 2982 2987 3005 3045 3071 3085", "structure_Å": "C1 0.00 0.00 2.84; H2 0.36 0.18 1.81; H3 0.76 -0.59 3.36; H4 -0.08 0.97 3.34; C5 -1.34 -0.73 2.83; H6 -1.67 -0.86 3.88; H7 -1.22 -1.75 2.42; C8 -2.45 -0.01 2.10; C9 -3.73 -0.59 1.85; H10 -3.98 -1.62 2.10; C11 -4.77 0.45 1.84; H12 -5.78 0.22 2.18; C13 -4.15 1.74 2.09; H14 -4.68 2.48 2.69; H15 -3.99 2.65 0.92; C16 -2.67 1.47 2.41; H17 -1.97 2.16 1.92; H18 -2.55 1.60 3.50; Ni(s) -2.58 -0.60 0.10; Ni(s) -4.95 1.60 0.14"}}, "run_times": ["a search for a fragment's poses with the learned potential PET-MAD (90 atoms): 661 s on 16 vCPUs (AMD EPYC).", "a search for a step's saddles with the learned potential PET-MAD (90 atoms): 705 s on 16 vCPUs (Intel Xeon).", "rev-vdW-DF2 search for a saddle and its ends in our DFT code, with the learned potential PET-MAD choosing the steps, 2 runs (90 atoms): 310 to 1,490 s each on 16 vCPUs (AMD EPYC, Intel Xeon).", "rev-vdW-DF2 relaxation of a slab in our DFT code (72 atoms): 23 s on 16 vCPUs (AMD EPYC).", "rev-vdW-DF2 single point on a slab in our DFT code, with a search for lower electronic states, 3 runs (72 to 90 atoms): 17 to 236 s each on 16 vCPUs (AMD EPYC).", "r²SCAN+rVV10 single point on a slab in our DFT code, with a search for lower electronic states, 2 runs (72 to 90 atoms): 100 to 143 s each on 16 vCPUs (AMD EPYC).", "optB88-vdW single point on a slab in our DFT code, with a search for lower electronic states, 2 runs (72 to 90 atoms): 37 to 51 s each on 16 vCPUs (AMD EPYC).", "RPBE single point on a slab in our DFT code, with a search for lower electronic states, 2 runs (72 to 90 atoms): 30 to 41 s each on 16 vCPUs (AMD EPYC).", "searches for saddles and their ends with a learned potential, and not DFT (90 atoms): 17 s on one shared H100.", "rev-vdW-DF2 force constants of an adsorbate by finite differences in our DFT code, 3 runs (90 atoms): 461 to 2,756 s each on 16 vCPUs (AMD EPYC, Intel Xeon)."]}